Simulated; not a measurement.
{"formula": "K3PbRh3O8", "space_group": "R-3m", "property": "band gap", "method": {"name": "HSE06, without phonons or spin–orbit coupling, but for the values that name the coupling", "program": "dft", "known_error": "In our tests on 13 compounds of Ru, Rh or Os without moments, to which it gave under 2.3 eV, HSE06's gap was always wider than the measured one, by 0.35 eV on average."}, "notes": ["If this gap lies between the filled and the empty d levels of Rh, excitations within that shell can absorb light far below it.", "The change that spin–orbit coupling makes to the gap is from HSE06 made self-consistent with it.", "Coordinates of k are in the reciprocal axes of the conventional cell."], "structure": {"cell": {"a": 6.375, "c": 17.827}, "sites": [["K", "9d", 0.5, 0, 0.5], ["Pb", "3a", 0, 0, 0], ["Rh", "9e", 0.5, 0, 0], ["O", "6c", 0, 0, 0.2775], ["O", "18h", 0.1554, 0.8446, 0.608]], "relaxed_in": "r²SCAN", "starting_structure": "a calculated one from the Alexandria database"}, "values": {"band_gap_eV": 2.55, "gap_type": "indirect", "valence_top_at": "zone-boundary point k = (0, 0.5, 1)", "conduction_bottom_at": "Γ", "least_direct_gap_eV": 2.82, "least_direct_gap_at": "Γ", "band_gap_with_spin_orbit_eV": 2.55, "least_direct_gap_with_spin_orbit_eV": 2.79}, "ground_state": {"method": "r²SCAN", "program": "dft", "energy_above_hull_meV_per_atom": 34, "band_gap_eV": 1.51, "band_gap_with_spin_orbit_eV": 1.51, "magnetic_order": "none"}, "run_times": {"this_property": ["HSE06 single point with band energies, 2 runs (15 atoms, bands at 1 k-point): 7 s (25 k-points) and 13 s (4×4×4 k-mesh) on 16 vCPUs (AMD EPYC).", "HSE06+SOC single point with band energies (15 atoms, 25 k-points, bands at 1 k-point): 43 s on 16 vCPUs (AMD EPYC).", "Together these used 17 vCPU-minutes."]}}